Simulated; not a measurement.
{"formula": "GeVMoO6", "space_group": "Pc", "property": "orbital make-up of the electronic states", "method": {"name": "r²SCAN+U (U = 1 eV on V and 2.7 eV on Mo), with Löwdin's projections of the states", "program": "our DFT code", "known_error": "In our tests on eleven compounds of Cr to Ni, VASP's U, which acts on other orbitals than our DFT code's, gave the d states 1 to 9 points more of the valence edge, in one made the lowest empty state another band's, and moved the d states' centre up by up to 0.4 eV and the anion's p down by up to 0.6 in the five where those were compared, while another choice of orbitals often changes a share by 10 to 60% of itself."}, "notes": ["Our DFT code projects the states on free atoms' orbitals, made orthogonal by Löwdin's method, and our own script averages over energy, so counts and shares are approximate.", "A shell's centre is the mean energy of the middle 80% of its filled states, over all its element's atoms, and its marks are the means around their 10% and 90% points. Its count includes its share of the bonds, so a formally empty shell has one too.", "What a shell has below the lowest energy that is counted, as in the 2s bands of N, O and F, is left out, so its count can be short.", "Energies are from the valence-band top, and states are counted down to −12 eV, or −17 for Ge 4s. A shell may have gaps between its marks, so its centre is a mean and needn't be a level. Weight in a distant band can pull a mark far out, and the centre too.", "The U lowers the filled states of the shell that it acts on and raises the empty ones, so these figures depend on its size.", "The shares of the highest filled and the lowest empty state are means over any states that are degenerate with them. Those within 0.3 eV can differ, since a flatter band nearby can outweigh that state.", "The rest of the states lies in shells that aren't named, such as most elements' outer s, or in no orbital, as between the atoms. Most metals' empty p shells aren't projected on, so their neighbours' counts and shares take in part of that weight.", "The remaining notes are on the crystal's structure and ground state.", "The gap in r²SCAN+U may be too narrow, but a U on Mo or W can also open a gap in a crystal that is really a metal.", "r²SCAN+U can choose the wrong magnetic order, or give one to a crystal that really has none.", "A U can give moments to a compound with one d electron that really has none, as it does the metal SrVO₃, and VO₂, whose ions really pair.", "With a U, an order of the d orbitals can distort a crystal far more than it really does."], "caution": "The crystal's structure or ground state is in some doubt; see the notes after the results.", "values": {"filled_shells": {"Ge 4s": {"electrons_per_atom": 0.6, "centre_eV": -8.83, "lower_mark_eV": -9.4, "upper_mark_eV": -4.0}, "Ge 4p": {"electrons_per_atom": 0.9, "centre_eV": -6.17, "lower_mark_eV": -7.4, "upper_mark_eV": -3.4}, "V 3d": {"electrons_per_atom": 2.9, "centre_eV": -3.44, "lower_mark_eV": -6.5, "upper_mark_eV": -0.5}, "Mo 4d": {"electrons_per_atom": 3.7, "centre_eV": -3.86, "lower_mark_eV": -7.1, "upper_mark_eV": -0.4}, "O 2p": {"electrons_per_atom": 4.9, "centre_eV": -4.09, "lower_mark_eV": -7.0, "upper_mark_eV": -2.0}}, "shares_within_0.3_eV_of_the_valence_band_top_percent": {"Mo 4d": 44, "O 2p": 39, "V 3d": 13, "Ge 4p": 1, "the rest": 2}, "shares_within_0.3_eV_of_the_conduction_band_bottom_percent": {"V 3d": 68, "O 2p": 17, "Mo 4d": 12, "Ge 4p": 1, "Ge 4s": 1, "the rest": 2}, "shares_of_the_highest_filled_state_percent": {"Mo 4d": 42, "O 2p": 37, "V 3d": 20, "the rest": 2}, "shares_of_the_lowest_empty_state_percent": {"V 3d": 65, "Mo 4d": 18, "O 2p": 14, "Ge 4s": 1, "the rest": 2}}, "structure": {"cell": {"a": 4.525, "b": 4.526, "c": 10.027, "beta": 116.26}, "sites": [["Ge", "2a", 0, 0.2483, 0], ["V", "2a", 0.3226, 0.2549, 0.3331], ["Mo", "2a", 0.6647, 0.2516, 0.6645], ["O", "2a", 0.0475, 0.4571, 0.843], ["O", "2a", 0.2899, 0.0378, 0.4919], ["O", "2a", 0.3537, 0.4352, 0.1621], ["O", "2a", 0.6463, 0.0575, 0.8391], ["O", "2a", 0.7045, 0.4502, 0.4959], ["O", "2a", 0.9787, 0.0583, 0.1631]], "relaxed_in": "r²SCAN+U (U = 1 eV on V and 2.7 eV on Mo)", "starting_structure": "a calculated one from the Alexandria database"}, "ground_state": {"method": "r²SCAN+U", "program": "our DFT code", "energy_above_hull_meV_per_atom": 16, "magnetic_order": "antiferromagnetic"}, "notes_on_the_results": {"notes": ["The remaining notes are on the crystal's structure and ground state.", "The crystal's relaxation began in space group P4_2nm with 18 atoms in the primitive cell, and didn't keep that symmetry.", "The electrons with a U may settle in several states, and this is the lowest that a search found in this cell."]}, "run_times": {"this_property": ["Our DFT code, r²SCAN+U single point with density of states (18 atoms, 196 k-points, 1,008-point k-mesh for the density of states, spin-polarised): 4.0 min on 16 vCPUs (AMD EPYC)."]}}